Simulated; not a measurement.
{"formula": "Na3CrPu3S8", "space_group": "R-3m", "property": "magnetic ground state among collinear orders", "method": {"name": "r²SCAN", "program": "dft", "known_error": "On compounds of Ce, Yb and the actinides in our tests, it told rightly whether a magnet has a net moment or is an antiferromagnet in 29 of 41, and gave moments to 30 of 43 that have no magnetic order."}, "notes": ["The moments are spins alone, and a site's is that within a sphere whose radius is about 0.4 of its atom's shortest bond.", "A label such as S1 counts that element's sites, in the structure's order.", "The values with spin–orbit coupling rest on a further run, with no atom moved and the spins started along c. All the others leave it out. A small change in an actinide's spin doesn't show that the coupling matters little.", "The polarisation is averaged over about 0.1 eV.", "A partly filled 5f shell has several states in r²SCAN, and a calculation can end in one that is up to 0.1 eV per atom above the lowest, with another gap and another ranking of the magnetic orders.", "The moments on plutonium are the spins alone, without the orbital moment, which opposes the spin and is usually as large or larger. The real moments on plutonium, and their order, may be quite different, or they may vanish. With five 5f electrons plutonium's real moment is about 1 μB at most, and with six it is zero, so a larger spin here doesn't mean a larger real moment.", "Without a U, r²SCAN can turn an insulating sulfide or selenide with moments into a metal, as r²SCAN did GaV₄S₈ in our tests, though most such metals had no gap in HSE06 either.", "r²SCAN can give a metal moments that are too large, or that the real one lacks, and can choose the wrong order."], "caution": "Some of these results are doubtful; see the notes after them.", "structure": {"cell": {"a": 7.888, "c": 19.882}, "sites": [["Na", "9d", 0.5, 0, 0.5], ["Cr", "3a", 0, 0, 0], ["Pu", "9e", 0.5, 0, 0], ["S", "6c", 0, 0, 0.255], ["S", "18h", 0.1518, 0.8482, 0.0695]], "relaxed_in": "r²SCAN", "starting_structure": "a calculated one from the Alexandria database"}, "values": {"magnetic_order": "ferromagnetic", "kind_of_order_is_decided_in_this_method": false, "net_moment_μB_per_formula_unit": 17.0, "magnetisation_T": 0.55, "site_moments_μB": {"Cr": 2.88, "Pu": 4.52, "S1": -0.08, "S2": -0.09}, "spin_polarisation_at_fermi_level_percent": 100, "whole_band_gap_of_the_insulating_spin_eV": 3.16, "with_spin_orbit": {"sizes_of_spin_moments_μB": {"Cr": 2.88, "Pu": 4.33}, "net_spin_moment_μB_per_formula_unit": 16.56}, "without_it_on_the_same_k_points": {"sizes_of_spin_moments_μB": {"Cr": 2.88, "Pu": 4.52}, "net_spin_moment_μB_per_formula_unit": 17.0}, "list_of_orders": [{"order": "parallel spins", "energy_meV_per_magnetic_atom": 0}, {"order": "spins opposed in none of the Cr–Pu pairs at 3.94 Å and all at 7.01 Å", "energy_meV_per_magnetic_atom": 0.3}, {"order": "spins opposed in all of the Cr–Pu pairs at 3.94 Å and none at 7.01 Å", "energy_meV_per_magnetic_atom": 16.2}, {"order": "Cr opposed to Pu (spins opposed in all of the Cr–Pu pairs at 3.94 Å and all at 7.01 Å)", "energy_meV_per_magnetic_atom": 16.2}]}, "ground_state": {"method": "r²SCAN", "program": "dft", "energy_above_hull_meV_per_atom": 25}, "notes_on_the_results": {"notes": ["By their coarse meshes of k-points, the list's energies can be several meV off.", "The magnetic order is undecided, since the lowest states are too close to rank with confidence. One of them has opposed spins and no net moment, and the values are for another.", "This is the lowest state found from nine collinear starts. The list's distances and energies, per Cr or Pu atom, are from rougher runs with fewer k-points, on the structure relaxed from parallel spins. With the full k-points, and relaxed only where that promised a gain, the best other state lies 0.3 meV per Cr or Pu atom higher. The list leaves out further states, from +26 up.", "The Cr ions lie on a symmetry axis and, by a rough count from the net moment, may have their d level partly filled, and no run started from a Jahn–Teller distortion that alternates from ion to ion. So r²SCAN could have missed a gap that needs such a distortion, or an order of the orbitals or charges.", "The ground state's Fermi level lies about 0.3 eV above a gap of about 0.3 eV, with 2 electrons between them for every 15 atoms, and less than 0.1 eV below a gap of about 0.4 eV, with 1 hole between them for every 15 atoms. It is a half-metal, with its gap in the minority spin. r²SCAN puts the filled 5f levels of plutonium too high and the empty ones too low, which can close a gap, and then makes its magnetic order and spin polarisation unreliable."]}}